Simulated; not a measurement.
{"formula": "CrNiAs", "space_group": "P-62m", "property": "magnetic moments under pressure", "method": {"name": "r²SCAN, from cells of slightly less and more volume with the shape and atoms relaxed, at 0 K", "program": "dft", "known_error": "In our tests of r²SCAN on three strongly magnetic metals, the net moment's fall with pressure was within 12% of the measured one in two of them, but three times too small in YFe₂, and in 29 crystals whose d ln m/d ln V was 1 or more, another meta-GGA found no magnetic order in half, and typically differed by a factor of two in the rest."}, "notes": ["r²SCAN can give V, Cr or Mn moments that are too large, or that the real metal lacks, and may then make it far too soft. In one test, on ten metals in which a third or more of the atoms were of those elements and had at least 1 μB, three bulk moduli were 24 to 43% below the measured ones, and the rest within 18%.", "The remaining notes are on the crystal's structure and ground state.", "r²SCAN can give a metal moments that are too large, or that the real one lacks, and can choose the wrong order.", "r²SCAN's large moments on Cr made several metals' volumes over 5% too large in our tests."], "structure": {"cell": {"a": 6.204, "c": 3.639}, "sites": [["Cr", "3f", 0.4065, 0, 0], ["Ni", "3g", 0.7459, 0, 0.5], ["As", "1a", 0, 0, 0], ["As", "2d", "1/3", "2/3", 0.5]], "relaxed_in": "r²SCAN", "starting_structure": "a measured one from the Crystallography Open Database"}, "values": {"log_moment_slope_with_log_volume": 1.05, "hydrostatic_bulk_modulus_GPa": 138}, "ground_state": {"method": "r²SCAN", "program": "dft", "energy_above_hull_meV_per_atom": 0, "magnetic_order": "ferromagnetic"}, "notes_on_the_results": {"notes": ["With 2% less and more volume (steps of 0.02 in ln V), and the shape and atoms relaxed, in the same magnetic order, the pressure changes by +2.90 and −2.62 GPa, which is a bulk modulus of 138 GPa. Each 1% of volume changes a by 0.31% and c by 0.37%.", "The integral of the spin density's size, which is 1.31 μB per atom, changes by −2.07% when squeezed and by +2.12% when stretched, so d ln m/d ln V is 1.05. The net moment changes by −0.010 and +0.009 μB per formula unit."]}, "run_times": {"this_property": ["r²SCAN relaxation in a fixed cell, 7 runs (9 atoms, 896 k-points, spin-polarised): from 23 s (1 step) to 50 s (2 steps) on 16 vCPUs, summing to 4.1 min."]}}